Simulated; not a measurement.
{"formula": "Sc5Co4Pd", "space_group": "P4/mmm", "property": "magnetic ground state among collinear orders", "method": {"name": "r²SCAN", "program": "dft", "known_error": "On metals of V to Ni other than oxides and halides in our tests, it told rightly whether a magnet has a net moment or is an antiferromagnet in 82 of 96, made strong magnets' net moments 14% too large on average, and gave moments to 13 of 22 that have no magnetic order. Its competing phases and elements may have used any of our builds. Put on one zero, their energies agreed within 0.13 meV per atom in nine of ten, but about one magnetic run in fifty ended in another state."}, "notes": ["The moments are spins alone, and a site's is that within a sphere whose radius is about 0.4 of its atom's shortest bond.", "A label such as Sc1 counts that element's sites, in the structure's order.", "The polarisation is averaged over about 0.1 eV.", "Moments that are too large can reverse the polarisation's sign, as they do in iron.", "r²SCAN puts the magnetic metals Cr, Fe and Co too low in energy beside many of their compounds, so one that has been made can seem unstable, most of all where that element is among its competing phases.", "In our tests r²SCAN made most magnetic metals' net moments too large, a few by over half. A weak moment can be several times too large, and even a large one may not be real."], "caution": "Some of these results are doubtful; see the notes after them.", "values": {"magnetic_order": "ferromagnetic", "kind_of_order_is_decided_in_this_method": true, "net_moment_μB_per_formula_unit": 1.28, "magnetisation_T": 0.093, "site_moments_μB": {"Sc1": -0.41, "Sc2": -0.37, "Sc3": -0.22, "Co1": 1.18, "Co2": 1.24}, "spin_polarisation_at_fermi_level_percent": 30, "list_of_orders": [{"order": "parallel spins", "energy_meV_per_magnetic_atom": 0}, {"order": "spins opposed in all of the Co1–Co1 pairs at 3.14 Å, none of the Co1–Co2 pairs at 3.16 Å, none of the Co1–Co1 pairs at 3.17 Å and none of the Co2–Co2 pairs at 6.42 Å", "energy_meV_per_magnetic_atom": 13.4}, {"order": "spins opposed in none of the Co1–Co1 pairs at 3.14 Å, none of the Co1–Co2 pairs at 3.16 Å, none of the Co1–Co1 pairs at 3.17 Å and all of the Co2–Co2 pairs at 6.42 Å", "energy_meV_per_magnetic_atom": 22}]}, "structure": {"cell": {"a": 3.173, "c": 15.884}, "sites": [["Sc", "1a", 0, 0, 0], ["Sc", "2g", 0, 0, 0.1959], ["Sc", "2g", 0, 0, 0.3911], ["Co", "2h", 0.5, 0.5, 0.099], ["Co", "2h", 0.5, 0.5, 0.298], ["Pd", "1d", 0.5, 0.5, 0.5]], "relaxed_in": "r²SCAN", "starting_structure": "a calculated one from the Open Quantum Materials Database"}, "ground_state": {"method": "r²SCAN", "program": "dft", "energy_above_hull_meV_per_atom": 4}, "notes_on_the_results": {"notes": ["By their coarse meshes of k-points, the list's energies can be several meV off.", "The opposed moments on Sc are too small to count in the order's name, and over 0.5 μB they would make it ferrimagnetic.", "This is the lowest state found from 26 collinear starts. The list's distances and energies, per Co, are from rougher runs with fewer k-points, on the structure relaxed from parallel spins. With the two compared states relaxed and with the full k-points, the best other state lies 12.2 meV per Co higher. The list leaves out further states, from +28 up."]}}